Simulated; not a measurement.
{"formula": "CrPd5Zn2", "space_group": "Pbam", "property": "altermagnetism and spin splitting", "method": {"name": "r²SCAN", "program": "dft", "known_error": "Its classing of a given order agreed with a second analysis for all 137 antiferromagnets in our tests, so it is as sure as the calculated order and structure."}, "notes": ["In the calculated order, spins are opposed in all of the Cr–Cr pairs at 4.27 Å and in none at 5.33 Å. The real crystal's pattern can be another.", "The remaining notes are on the crystal's structure and ground state.", "r²SCAN puts the magnetic metals Cr, Fe and Co too low in energy beside many of their compounds, so one that has been made can seem unstable, most of all where that element is among its competing phases.", "r²SCAN can give a metal moments that are too large, or that the real one lacks, and can choose the wrong order."], "values": {"is_altermagnet": false, "largest_spin_moment_within_a_sphere_μB": 3.23, "best_other_order_less_best_altermagnet_meV_per_magnetic_atom": -32}, "structure": {"cell": {"a": 5.328, "b": 10.197, "c": 4.27}, "sites": [["Cr", "2a", 0, 0, 0], ["Pd", "2c", 0, 0.5, 0], ["Pd", "4g", 0.1451, 0.2354, 0], ["Pd", "4h", 0.1683, 0.8807, 0.5], ["Zn", "4h", 0.1633, 0.6249, 0.5]], "relaxed_in": "r²SCAN", "starting_structure": "a calculated one from the Alexandria database"}, "ground_state": {"method": "r²SCAN", "program": "dft", "energy_above_hull_meV_per_atom": 54, "magnetic_order": "antiferromagnetic"}, "notes_on_the_results": {"notes": ["It isn't an altermagnet, since a translation takes one spin's atoms to the other's, which makes the two spins' bands the same at every k-point. Of the orders that were searched, the best altermagnet lies 32 meV per Cr higher. That compares the best order of each sort on the structure and k-points of the search's rougher runs, and so leaves out what each gains by relaxing."]}}